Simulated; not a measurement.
{"material": "amorphous SiO₂/largely crystalline HfO₂ with an oxide layer of 75% Ce and 25% Tc", "family": "dipole layers between amorphous silica and largely crystalline hafnia", "design": {"dopant": "Ce", "codopant": "Tc", "share": 25}, "added_cations_1e14_per_cm2": {"Ce": 5.44, "Tc": 1.81}, "method": "Learned potentials made this structure. NEP89 quenched the two films, and PET-MAD relaxed them, and then, with every mass set to 25 u, melted the middle of the stack at 5000 K, held it at 3200 K for 4.5 ps, cooled it to 1400 K in 9 ps and then to 100 K, and relaxed it. r²SCAN at 500 eV (PAW, Γ point, dipole correction) then relaxed it for up to 12 steps, towards 0.12 eV/Å. Atoms tagged 0 stayed where the potentials put them, and those tagged 2 moved as one body. The undoped stacks' and crystalline oxides' values were calculated beforehand in the DFT code, with the same PAW files. A threshold shift is the vacuum step of a blank, which is the same stack with a layer of HfO₂, less this stack's. In trials with Tc alone, no chain of bonds joined the silica to the hafnia in 8 of 11 cells. The shift of such a cell is that of two separate faces with the oxide between them, and not of a bonded gate stack.", "check_against_measurements": "This method missed its check: for six elements, differences between mean shifts were 0.32 V off, where 0.25 was allowed and predicting no change gives 0.44. That supports a large change's direction, and not its size. The other quantities are unchecked. No measured shift was compared for Ce. No measured shift was compared for Tc.", "limits": "There is no silicon channel, gate metal or fixed charge, and the layer was put at the interface by hand. The potentials have no explicit long-range electrostatics. PET-MAD's energies favour large dipoles more than r²SCAN's do, so it probably exaggerates differences between layers. The slab's free faces can set its gap. The melt's height is fixed by an assumed volume for each oxide, which the added thickness mostly repeats.", "note": "This is one small glass. Its step scatters from glass to glass by 0.6 to 1.2 V, depending on the layer, so only the mean of many is a prediction. A state's shares are as the DFT code divides it among the atoms, and another division would give other shares.", "zero_of_the_shifts": "The blank only adds HfO₂ to HfO₂, which should shift nothing, yet its vacuum step lies 0.26 ± 0.05 V from that of the stack with no layer, for an unknown cause. So the zero of these shifts is unsure by about that much, and those from the blank were mostly more negative than the measured ones.", "threshold_shift_of_all_cells_V": {"mean": -0.52, "standard_error": 0.061, "cells": 114, "mean_from_the_stack_with_no_layer": -0.253}, "r2SCAN": {"vacuum_step_hafnia_less_silica_eV": -1.46, "slab_gap_eV": 1.443, "highest_filled_state_shares": {"O": 0.93, "Si": 0.04, "Hf": 0.0, "Ce": 0.03, "Tc": 0.0}, "lowest_empty_state_shares": {"O": 0.04, "Si": 0.0, "Hf": 0.0, "Ce": 0.95, "Tc": 0.0}, "threshold_shift_V": -0.331, "largest_force_left_eV_per_angstrom": 0.086, "dopants": {"Ce": {"effective_coordination_number": 4.99, "oxygen_bond_angstrom": 2.24, "share_of_its_oxygens_on_Si": 0.36, "share_of_its_oxygens_on_Hf": 0.64}, "Tc": {"effective_coordination_number": 4.04, "oxygen_bond_angstrom": 1.747, "share_of_its_oxygens_on_Si": 0.0, "share_of_its_oxygens_on_Hf": 0.62}}, "Si_O_Si_bridges": 42, "oxygens_on_one_Si": 12, "O_O_bonds": 0}, "structure_from_the_learned_potentials": {"cell_angstrom": [10.5, 10.5, 30.0], "elements": "O O Si O Si O Si O O O O Si O Si O O Si O O O O O O Si O O O O Si O O O Si Si Si O O Si O O Si O Si O O Si Si O O Si O Si Si O Si Si O O O O O O O O O O O Si O O Si Si Hf O O Hf O Hf Hf O O O O O O Hf O Hf O O O O O Hf Hf O Hf Hf O O Hf Hf O O Hf Hf Hf O O Hf O Hf O O O O O O Hf Hf O O O Hf O Hf O O O O O O O O O O O O Hf O O O Hf Hf O Ce O Tc Ce O O Tc O O O O O O O O Ce O Ce Ce O O O O Ce O O", "tags": "111000110001001010101111110011110111101001001100010100001011100110110101222222112212222211212222122111211211212111222212121211211121111121121121111111111111111111111111111", "positions_angstrom": [[7.217, 3.311, 10.446], [0.731, 8.531, 20.133], [0.549, 6.295, 10.909], [10.055, 2.446, 8.906], [4.059, 4.326, 5.956], [10.076, 6.903, 7.748], [1.572, 6.117, 13.91], [6.786, 10.471, 19.034], [9.13, 8.247, 5.869], [6.52, 6.773, 7.711], [8.006, 0.011, 5.801], [4.66, 8.04, 11.08], [5.602, 4.932, 5.89], [1.937, 6.441, 5.648], [9.893, 7.315, 11.323], [5.473, 0.71, 6.539], [7.605, 5.513, 13.561], [7.048, 4.171, 7.943], [7.731, 6.48, 12.267], [9.766, 10.467, 7.654], [8.914, 0.385, 10.105], [5.564, 8.345, 9.781], [3.58, 6.953, 10.613], [3.229, 0.302, 11.689], [4.865, 2.856, 9.153], [7.916, 9.146, 11.817], [3.003, 5.303, 5.11], [2.064, 6.485, 7.273], [8.442, 0.174, 11.644], [9.85, 5.902, 19.407], [3.575, 0.848, 10.225], [1.287, 7.12, 9.674], [3.913, 1.186, 6.383], [8.317, 7.64, 11.33], [6.207, 3.854, 9.308], [7.432, 1.363, 12.08], [0.865, 1.786, 13.889], [9.46, 9.825, 6.164], [5.505, 5.227, 9.77], [7.665, 1.368, 7.996], [1.809, 9.397, 5.906], [7.99, 7.546, 9.739], [6.841, 5.403, 6.888], [6.835, 9.361, 7.915], [5.43, 7.556, 12.402], [0.554, 3.152, 9.999], [6.793, 7.977, 8.77], [0.389, 10.054, 5.38], [3.007, 0.001, 5.673], [4.024, 3.058, 12.698], [3.948, 2.685, 5.664], [3.449, 2.029, 9.186], [1.074, 7.456, 8.109], [0.328, 6.162, 5.343], [9.141, 1.09, 8.67], [9.542, 6.713, 6.221], [4.3, 10.213, 18.576], [3.537, 4.511, 7.437], [3.935, 9.364, 11.754], [5.616, 3.18, 12.589], [2.092, 2.969, 9.404], [3.166, 1.264, 7.828], [1.465, 8.93, 7.468], [0.341, 2.415, 11.407], [6.28, 8.4, 15.569], [2.218, 7.992, 5.144], [9.712, 0.297, 12.616], [7.082, 2.954, 12.04], [8.254, 5.712, 6.108], [1.635, 0.155, 11.854], [6.946, 0.243, 7.045], [0.54, 1.175, 12.454], [9.867, 8.788, 24.452], [2.863, 2.291, 22.884], [8.112, 4.695, 24.879], [8.116, 0.881, 23.364], [9.861, 2.293, 22.881], [4.614, 0.881, 23.367], [7.972, 6.784, 19.263], [8.303, 8.434, 20.502], [2.864, 7.539, 22.867], [1.115, 9.933, 24.884], [8.079, 5.723, 21.285], [8.118, 9.937, 24.885], [9.865, 5.012, 23.065], [6.366, 8.79, 24.456], [6.364, 10.266, 23.075], [1.117, 6.127, 23.347], [6.223, 5.78, 14.42], [4.908, 3.092, 20.516], [4.612, 9.937, 24.89], [3.133, 7.82, 19.602], [9.87, 7.539, 22.865], [2.866, 3.544, 24.465], [6.364, 3.548, 24.46], [8.113, 2.251, 24.836], [4.575, 6.404, 19.279], [9.863, 3.546, 24.463], [9.866, 10.266, 23.069], [4.705, 5.678, 21.232], [6.998, 6.581, 16.154], [6.37, 4.294, 21.007], [4.616, 2.249, 24.841], [0.593, 3.253, 20.078], [6.486, 9.603, 20.794], [1.115, 0.88, 23.363], [0.768, 1.929, 18.473], [1.088, 5.622, 21.249], [1.115, 7.491, 24.823], [1.376, 6.742, 19.455], [1.115, 4.689, 24.881], [9.814, 4.527, 20.883], [6.451, 5.387, 19.329], [5.816, 8.067, 19.615], [6.365, 5.013, 23.059], [8.118, 7.497, 24.818], [6.36, 2.292, 22.88], [2.867, 5.01, 23.067], [1.927, 2.871, 15.079], [8.116, 6.13, 23.345], [1.078, 4.68, 14.578], [4.616, 4.694, 24.881], [8.074, 3.216, 20.495], [2.865, 8.788, 24.455], [1.045, 0.366, 21.342], [9.862, 9.731, 20.897], [1.111, 2.246, 24.837], [3.706, 8.641, 16.563], [1.993, 0.174, 17.894], [7.615, 8.045, 17.686], [6.367, 7.542, 22.866], [8.066, 0.486, 21.243], [9.833, 0.469, 19.297], [0.672, 7.114, 14.843], [9.166, 3.332, 15.557], [3.542, 3.478, 14.185], [4.618, 7.496, 24.818], [2.879, 5.262, 19.135], [8.137, 1.567, 19.271], [2.865, 10.264, 23.071], [9.402, 2.688, 18.149], [4.696, 10.492, 21.256], [4.615, 6.128, 23.346], [5.751, 8.944, 17.558], [2.567, 9.08, 14.292], [3.42, 5.152, 9.58], [3.378, 3.886, 11.477], [8.697, 1.776, 16.129], [4.509, 7.954, 14.259], [4.162, 2.42, 17.607], [5.321, 6.737, 17.368], [3.824, 0.848, 17.195], [0.377, 4.783, 10.218], [8.62, 5.969, 14.788], [5.282, 0.273, 16.411], [1.3, 3.204, 16.972], [0.958, 6.965, 17.479], [3.735, 1.424, 12.718], [10.074, 0.762, 16.467], [3.132, 6.369, 14.216], [2.886, 3.638, 20.724], [1.348, 6.079, 12.291], [2.766, 10.018, 20.277], [1.705, 8.874, 16.051], [2.799, 0.999, 15.745], [7.931, 4.006, 12.969], [7.337, 1.722, 17.267], [8.351, 5.673, 17.373], [10.245, 5.406, 16.392], [7.951, 1.068, 14.808], [2.559, 1.81, 19.686]]}, "structure_after_r2SCAN": {"cell_angstrom": [10.5, 10.5, 30.0], "elements": "O O Si O Si O Si O O O O Si O Si O O Si O O O O O O Si O O O O Si O O O Si Si Si O O Si O O Si O Si O O Si Si O O Si O Si Si O Si Si O O O O O O O O O O O Si O O Si Si Hf O O Hf O Hf Hf O O O O O O Hf O Hf O O O O O Hf Hf O Hf Hf O O Hf Hf O O Hf Hf Hf O O Hf O Hf O O O O O O Hf Hf O O O Hf O Hf O O O O O O O O O O O O Hf O O O Hf Hf O Ce O Tc Ce O O Tc O O O O O O O O Ce O Ce Ce O O O O Ce O O", "tags": "111000110001001010101111110011110111101001001100010100001011100110110101222222112212222211212222122111211211212111222212121211211121111121121121111111111111111111111111111", "positions_angstrom": [[7.299, 3.162, 10.359], [0.997, 8.216, 19.985], [0.617, 6.251, 10.879], [10.055, 2.446, 8.906], [4.059, 4.326, 5.956], [10.076, 6.903, 7.748], [1.751, 5.992, 13.838], [7.063, 10.132, 18.902], [9.13, 8.247, 5.869], [6.52, 6.773, 7.711], [8.006, 0.011, 5.801], [4.716, 7.981, 11.086], [5.602, 4.932, 5.89], [1.937, 6.441, 5.648], [9.943, 7.23, 11.312], [5.473, 0.71, 6.539], [7.771, 5.325, 13.436], [7.048, 4.171, 7.943], [7.789, 6.338, 12.174], [9.766, 10.467, 7.654], [8.962, 0.319, 10.076], [5.564, 8.33, 9.769], [3.606, 6.923, 10.64], [3.381, 0.276, 11.645], [4.898, 2.862, 9.102], [8.016, 9.049, 11.832], [3.003, 5.303, 5.11], [2.064, 6.485, 7.273], [8.565, 0.062, 11.623], [10.106, 5.57, 19.219], [3.831, 0.805, 10.202], [1.323, 7.115, 9.664], [3.913, 1.186, 6.383], [8.367, 7.55, 11.299], [6.256, 3.811, 9.309], [7.555, 1.239, 12.083], [1.05, 1.694, 13.808], [9.46, 9.825, 6.164], [5.576, 5.165, 9.85], [7.665, 1.368, 7.996], [1.809, 9.397, 5.906], [8.006, 7.53, 9.718], [6.841, 5.403, 6.888], [6.835, 9.361, 7.915], [5.535, 7.486, 12.371], [0.591, 3.111, 9.984], [6.793, 7.977, 8.77], [0.389, 10.054, 5.38], [3.007, 0.001, 5.673], [4.206, 2.986, 12.698], [3.948, 2.685, 5.664], [3.522, 1.988, 9.19], [1.074, 7.456, 8.109], [0.328, 6.162, 5.343], [9.141, 1.09, 8.67], [9.542, 6.713, 6.221], [4.588, 9.989, 18.425], [3.537, 4.511, 7.437], [4.036, 9.315, 11.798], [5.787, 3.096, 12.526], [2.147, 2.882, 9.47], [3.166, 1.264, 7.828], [1.465, 8.93, 7.468], [0.337, 2.398, 11.397], [6.499, 8.141, 15.464], [2.218, 7.992, 5.144], [9.882, 0.174, 12.529], [7.235, 2.82, 11.956], [8.254, 5.712, 6.108], [1.778, 0.2, 11.678], [6.946, 0.243, 7.045], [0.657, 1.13, 12.375], [10.143, 8.422, 24.301], [3.139, 1.924, 22.732], [8.388, 4.328, 24.728], [8.392, 0.514, 23.213], [10.137, 1.926, 22.729], [4.89, 0.514, 23.216], [8.223, 6.474, 19.121], [8.578, 8.112, 20.366], [3.139, 7.172, 22.716], [1.391, 9.566, 24.733], [8.346, 5.401, 21.122], [8.394, 9.57, 24.734], [10.141, 4.645, 22.913], [6.642, 8.423, 24.305], [6.64, 9.899, 22.924], [1.392, 5.76, 23.196], [6.398, 5.48, 14.312], [5.176, 2.776, 20.369], [4.888, 9.57, 24.738], [3.383, 7.539, 19.401], [10.146, 7.172, 22.713], [3.141, 3.178, 24.314], [6.64, 3.181, 24.309], [8.389, 1.884, 24.685], [4.819, 6.12, 19.142], [10.139, 3.178, 24.311], [10.142, 9.899, 22.917], [4.975, 5.353, 21.084], [7.131, 6.306, 16.008], [6.636, 3.984, 20.842], [4.892, 1.882, 24.689], [0.859, 2.939, 19.922], [6.773, 9.271, 20.676], [1.391, 0.513, 23.211], [1.035, 1.612, 18.314], [1.343, 5.305, 21.092], [1.391, 7.124, 24.672], [1.632, 6.442, 19.313], [1.391, 4.322, 24.729], [10.077, 4.213, 20.714], [6.698, 5.086, 19.163], [6.078, 7.761, 19.501], [6.641, 4.646, 22.908], [8.394, 7.13, 24.667], [6.636, 1.925, 22.729], [3.143, 4.642, 22.915], [2.172, 2.702, 15.019], [8.392, 5.763, 23.194], [1.321, 4.528, 14.503], [4.892, 4.327, 24.73], [8.34, 2.903, 20.344], [3.14, 8.421, 24.304], [1.313, 0.045, 21.193], [10.139, 9.412, 20.748], [1.386, 1.879, 24.686], [3.924, 8.58, 16.38], [2.245, -0.115, 17.747], [7.867, 7.756, 17.557], [6.643, 7.175, 22.715], [8.348, 0.16, 21.095], [10.104, 0.145, 19.146], [0.789, 6.926, 14.779], [9.42, 3.095, 15.463], [3.794, 3.396, 14.205], [4.894, 7.129, 24.667], [3.132, 4.963, 18.998], [8.403, 1.239, 19.134], [3.141, 9.897, 22.92], [9.661, 2.367, 18.004], [4.976, 10.168, 21.106], [4.891, 5.761, 23.194], [6.046, 8.701, 17.452], [2.546, 8.974, 14.23], [3.481, 5.097, 9.62], [3.492, 3.788, 11.504], [9.029, 1.512, 16.031], [4.597, 8.023, 14.196], [4.371, 2.099, 17.458], [5.493, 6.515, 17.241], [4.125, 0.519, 16.964], [0.46, 4.748, 10.164], [8.809, 5.781, 14.637], [5.619, 0.036, 16.209], [1.556, 2.976, 16.892], [1.175, 6.739, 17.362], [3.887, 1.35, 12.726], [10.466, 0.535, 16.369], [3.29, 6.335, 14.119], [3.149, 3.316, 20.569], [1.446, 5.986, 12.232], [3.044, 9.732, 20.132], [1.775, 8.725, 16.016], [3.029, 0.798, 15.587], [8.157, 3.849, 12.824], [7.638, 1.384, 17.138], [8.532, 5.403, 17.214], [10.421, 5.229, 16.234], [8.333, 0.73, 14.726], [2.806, 1.472, 19.585]]}, "run_times": ["melt and quench of 2 cells with the learned potential PET-MAD, 64 runs (171 atoms): 2,659 to 7,281 s each on 4 vCPUs (AMD EPYC, Intel Xeon).", "r²SCAN relaxation, 127 runs (171 atoms): 703 to 15,956 s each on 16 vCPUs (AMD EPYC, Intel Xeon).", "HSE06 single point, 4 runs (171 atoms): 905 to 3,491 s each on 16 vCPUs (AMD EPYC, Intel Xeon).", "r²SCAN relaxation, with no result as it passed its time limit: 21,604 s on 16 vCPUs (AMD EPYC)."]}